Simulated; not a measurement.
{"series": "recombinative desorption, as the reaction changes (crystal: Si; face: (111)-2×2 with adatoms; cover of the other sites: none; site: an adatom and the nearest rest atom; site's atoms: Si and Ge)", "what_changes": "the reaction", "about": "These values are gathered from the members' own records, and the series may have further members that aren't given here. A pair of members is compared in the methods that have both. The methods disagree on it if two put it in opposite orders, each by more than any stated margin, and it's otherwise too close to tell if one is within that margin. Signs are counted likewise. A percentage is null where the mean size is within the margin. Agreement between methods doesn't show that they're right.", "quantities": [{"quantity": "the barrier from the lowest earlier minimum on the surface to the saddle, in eV", "methods_and_checks": ["Plane-wave PAW DFT on slabs in the DFT code, with no zero-point terms. A learned potential proposed the structures, r²SCAN+rVV10 converged them, and any other method is a single point on those. This sort of step missed our check against measurements. Against 6 measured barriers to the desorption of H₂ from Si, Ge and diamond, and of HCl and HBr from Ge, with zero-point terms added and the lowest of our mechanisms for each, r²SCAN+rVV10 was off by 0.33 eV on average (15% of their mean size), and too high in 4. On the same structures the error was 0.34 eV (15%) in HSE06-D3(BJ), 0.43 eV (19%) in rev-vdW-DF2, 0.49 eV (21%) in RPBE. Of 8 differences over 0.3 eV between those cases, r²SCAN+rVV10 had the right sign in 8, and was off by 0.63 eV (39%) on average. Most of the references rest on desorption peaks with an assumed prefactor, and are uncertain by about 15%. The largest misses, on diamond, are each for one mechanism. RPBE has no dispersion term, so can put a state that dispersion binds, as it does a large adsorbed molecule, far too high. The methods' agreement is therefore also counted without it."], "members": [{"member": "Br* + H* → HBr(g), at an adatom and the nearest rest atom (Si–Br and Ge–H)", "note": "Its own record lists a doubt. Its saddle is very loose, or another motion's.", "r²SCAN+rVV10": 1.88, "HSE06-D3(BJ)": 1.95, "rev-vdW-DF2": 1.61, "RPBE": 1.71}, {"member": "CH₃* + H* → CH₄(g), at an adatom and the nearest rest atom (Si–CH₃ and Ge–H)", "r²SCAN+rVV10": 2.89, "HSE06-D3(BJ)": 3.05, "rev-vdW-DF2": 2.89, "RPBE": 2.84}, {"member": "Cl* + H* → HCl(g), at an adatom and the nearest rest atom (Si–Cl and Ge–H)", "r²SCAN+rVV10": 1.95, "HSE06-D3(BJ)": 2.07, "rev-vdW-DF2": 1.68, "RPBE": 1.81}, {"member": "F* + H* → HF(g), at an adatom and the nearest rest atom (Si–F and Ge–H)", "r²SCAN+rVV10": 2.53, "HSE06-D3(BJ)": 2.6, "rev-vdW-DF2": 2.21, "RPBE": 2.33}, {"member": "H* + H* → H₂(g), at an adatom and the nearest rest atom (Si–H and Ge–H)", "r²SCAN+rVV10": 2.07, "HSE06-D3(BJ)": 2.14, "rev-vdW-DF2": 1.81, "RPBE": 1.93}, {"member": "I* + H* → HI(g), at an adatom and the nearest rest atom (Si–I and Ge–H)", "note": "The path rises with no saddle."}], "agreement": {"margin": 0.03, "all methods but RPBE": {"on_each_member's_sign": {"agree": 5, "disagree": 0}, "on_each_pair's_order": {"agree": 10, "disagree": 0}}, "all methods": {"on_each_member's_sign": {"agree": 5, "disagree": 0}, "on_each_pair's_order": {"agree": 10, "disagree": 0}}, "HSE06-D3(BJ) against r²SCAN+rVV10": {"on_each_member's_sign": {"agree": 5, "disagree": 0}, "on_each_pair's_order": {"agree": 10, "disagree": 0}, "mean_difference": 0.098, "mean_absolute_difference_as_percent_of_the_mean_size": 4.3, "mean_absolute_difference_in_changes_between_members_as_percent_of_their_mean_size": 8.8}, "rev-vdW-DF2 against r²SCAN+rVV10": {"on_each_member's_sign": {"agree": 5, "disagree": 0}, "on_each_pair's_order": {"agree": 10, "disagree": 0}, "mean_difference": -0.224, "mean_absolute_difference_as_percent_of_the_mean_size": 9.9, "mean_absolute_difference_in_changes_between_members_as_percent_of_their_mean_size": 25.0}, "RPBE against r²SCAN+rVV10": {"on_each_member's_sign": {"agree": 5, "disagree": 0}, "on_each_pair's_order": {"agree": 10, "disagree": 0}, "mean_difference": -0.14, "mean_absolute_difference_as_percent_of_the_mean_size": 6.2, "mean_absolute_difference_in_changes_between_members_as_percent_of_their_mean_size": 12.7}}}, {"quantity": "the largest rise on the whole way from the reactants to the products, any desorption included, in eV", "methods_and_checks": ["Plane-wave PAW DFT on slabs in the DFT code, with no zero-point terms. A learned potential proposed the structures, r²SCAN+rVV10 converged them, and any other method is a single point on those. This sort of step missed our check against measurements. Against 6 measured barriers to the desorption of H₂ from Si, Ge and diamond, and of HCl and HBr from Ge, with zero-point terms added and the lowest of our mechanisms for each, r²SCAN+rVV10 was off by 0.33 eV on average (15% of their mean size), and too high in 4. On the same structures the error was 0.34 eV (15%) in HSE06-D3(BJ), 0.43 eV (19%) in rev-vdW-DF2, 0.49 eV (21%) in RPBE. Of 8 differences over 0.3 eV between those cases, r²SCAN+rVV10 had the right sign in 8, and was off by 0.63 eV (39%) on average. Most of the references rest on desorption peaks with an assumed prefactor, and are uncertain by about 15%. The largest misses, on diamond, are each for one mechanism. RPBE has no dispersion term, so can put a state that dispersion binds, as it does a large adsorbed molecule, far too high. The methods' agreement is therefore also counted without it."], "members": [{"member": "Br* + H* → HBr(g), at an adatom and the nearest rest atom (Si–Br and Ge–H)", "note": "Its own record lists a doubt.", "r²SCAN+rVV10": 2.27, "HSE06-D3(BJ)": 2.39, "rev-vdW-DF2": 1.97, "RPBE": 1.77}, {"member": "CH₃* + H* → CH₄(g), at an adatom and the nearest rest atom (Si–CH₃ and Ge–H)", "r²SCAN+rVV10": 2.89, "HSE06-D3(BJ)": 3.05, "rev-vdW-DF2": 2.89, "RPBE": 2.84}, {"member": "Cl* + H* → HCl(g), at an adatom and the nearest rest atom (Si–Cl and Ge–H)", "r²SCAN+rVV10": 2.22, "HSE06-D3(BJ)": 2.3, "rev-vdW-DF2": 1.92, "RPBE": 1.81}, {"member": "F* + H* → HF(g), at an adatom and the nearest rest atom (Si–F and Ge–H)", "r²SCAN+rVV10": 2.53, "HSE06-D3(BJ)": 2.6, "rev-vdW-DF2": 2.21, "RPBE": 2.33}, {"member": "H* + H* → H₂(g), at an adatom and the nearest rest atom (Si–H and Ge–H)", "r²SCAN+rVV10": 2.07, "HSE06-D3(BJ)": 2.14, "rev-vdW-DF2": 1.81, "RPBE": 1.93}, {"member": "I* + H* → HI(g), at an adatom and the nearest rest atom (Si–I and Ge–H)", "note": "No saddle was found.", "r²SCAN+rVV10": 2.27, "HSE06-D3(BJ)": 2.43, "rev-vdW-DF2": 1.97, "RPBE": 1.76}], "agreement": {"margin": 0.03, "all methods but RPBE": {"on_each_member's_sign": {"agree": 6, "disagree": 0}, "on_each_pair's_order": {"agree": 14, "disagree": 0, "too_close_to_tell": 1}}, "all methods": {"on_each_member's_sign": {"agree": 6, "disagree": 0}, "on_each_pair's_order": {"agree": 9, "disagree": 5, "too_close_to_tell": 1}}, "HSE06-D3(BJ) against r²SCAN+rVV10": {"on_each_member's_sign": {"agree": 6, "disagree": 0}, "on_each_pair's_order": {"agree": 14, "disagree": 0, "too_close_to_tell": 1}, "mean_difference": 0.11, "mean_absolute_difference_as_percent_of_the_mean_size": 4.6, "mean_absolute_difference_in_changes_between_members_as_percent_of_their_mean_size": 15.1}, "rev-vdW-DF2 against r²SCAN+rVV10": {"on_each_member's_sign": {"agree": 6, "disagree": 0}, "on_each_pair's_order": {"agree": 14, "disagree": 0, "too_close_to_tell": 1}, "mean_difference": -0.247, "mean_absolute_difference_as_percent_of_the_mean_size": 10.4, "mean_absolute_difference_in_changes_between_members_as_percent_of_their_mean_size": 34.2}, "RPBE against r²SCAN+rVV10": {"on_each_member's_sign": {"agree": 6, "disagree": 0}, "on_each_pair's_order": {"agree": 9, "disagree": 5, "too_close_to_tell": 1}, "mean_difference": -0.302, "mean_absolute_difference_as_percent_of_the_mean_size": 12.7, "mean_absolute_difference_in_changes_between_members_as_percent_of_their_mean_size": 71.4}}}, {"quantity": "the reaction energy, in eV", "methods_and_checks": ["Plane-wave PAW DFT on slabs in the DFT code, with no zero-point terms. A learned potential proposed the structures, r²SCAN+rVV10 converged them, and any other method is a single point on those. This sort of step missed our check against measurements. Against 6 measured barriers to the desorption of H₂ from Si, Ge and diamond, and of HCl and HBr from Ge, with zero-point terms added and the lowest of our mechanisms for each, r²SCAN+rVV10 was off by 0.33 eV on average (15% of their mean size), and too high in 4. On the same structures the error was 0.34 eV (15%) in HSE06-D3(BJ), 0.43 eV (19%) in rev-vdW-DF2, 0.49 eV (21%) in RPBE. Of 8 differences over 0.3 eV between those cases, r²SCAN+rVV10 had the right sign in 8, and was off by 0.63 eV (39%) on average. Most of the references rest on desorption peaks with an assumed prefactor, and are uncertain by about 15%. The largest misses, on diamond, are each for one mechanism. RPBE has no dispersion term, so can put a state that dispersion binds, as it does a large adsorbed molecule, far too high. The methods' agreement is therefore also counted without it."], "members": [{"member": "Br* + H* → HBr(g), at an adatom and the nearest rest atom (Si–Br and Ge–H)", "note": "Its own record lists a doubt.", "r²SCAN+rVV10": 2.27, "HSE06-D3(BJ)": 2.39, "rev-vdW-DF2": 1.97, "RPBE": 1.77}, {"member": "CH₃* + H* → CH₄(g), at an adatom and the nearest rest atom (Si–CH₃ and Ge–H)", "r²SCAN+rVV10": 1.08, "HSE06-D3(BJ)": 1.2, "rev-vdW-DF2": 0.8, "RPBE": 0.59}, {"member": "Cl* + H* → HCl(g), at an adatom and the nearest rest atom (Si–Cl and Ge–H)", "r²SCAN+rVV10": 2.22, "HSE06-D3(BJ)": 2.3, "rev-vdW-DF2": 1.92, "RPBE": 1.72}, {"member": "F* + H* → HF(g), at an adatom and the nearest rest atom (Si–F and Ge–H)", "r²SCAN+rVV10": 2.51, "HSE06-D3(BJ)": 2.46, "rev-vdW-DF2": 2.17, "RPBE": 1.98}, {"member": "H* + H* → H₂(g), at an adatom and the nearest rest atom (Si–H and Ge–H)", "r²SCAN+rVV10": 1.24, "HSE06-D3(BJ)": 1.37, "rev-vdW-DF2": 0.94, "RPBE": 0.88}, {"member": "I* + H* → HI(g), at an adatom and the nearest rest atom (Si–I and Ge–H)", "r²SCAN+rVV10": 2.27, "HSE06-D3(BJ)": 2.43, "rev-vdW-DF2": 1.97, "RPBE": 1.76}], "agreement": {"margin": 0.03, "all methods but RPBE": {"on_each_member's_sign": {"agree": 6, "disagree": 0}, "on_each_pair's_order": {"agree": 13, "disagree": 0, "too_close_to_tell": 2}}, "all methods": {"on_each_member's_sign": {"agree": 6, "disagree": 0}, "on_each_pair's_order": {"agree": 13, "disagree": 0, "too_close_to_tell": 2}}, "HSE06-D3(BJ) against r²SCAN+rVV10": {"on_each_member's_sign": {"agree": 6, "disagree": 0}, "on_each_pair's_order": {"agree": 13, "disagree": 0, "too_close_to_tell": 2}, "mean_difference": 0.0933, "mean_absolute_difference_as_percent_of_the_mean_size": 5.7, "mean_absolute_difference_in_changes_between_members_as_percent_of_their_mean_size": 11.7}, "rev-vdW-DF2 against r²SCAN+rVV10": {"on_each_member's_sign": {"agree": 6, "disagree": 0}, "on_each_pair's_order": {"agree": 14, "disagree": 0, "too_close_to_tell": 1}, "mean_difference": -0.303, "mean_absolute_difference_as_percent_of_the_mean_size": 15.7, "mean_absolute_difference_in_changes_between_members_as_percent_of_their_mean_size": 2.9}, "RPBE against r²SCAN+rVV10": {"on_each_member's_sign": {"agree": 6, "disagree": 0}, "on_each_pair's_order": {"agree": 14, "disagree": 0, "too_close_to_tell": 1}, "mean_difference": -0.482, "mean_absolute_difference_as_percent_of_the_mean_size": 24.9, "mean_absolute_difference_in_changes_between_members_as_percent_of_their_mean_size": 8.8}}}]}